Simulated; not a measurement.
{"formula": "Sr3CdPdO6", "space_group": "R-3c", "property": "relaxed structure and formation energy", "method": {"name": "r²SCAN", "program": "dft", "known_error": "On oxides and halides in our tests, it missed measured formation enthalpies by 0.07 eV per atom and volumes by 1% on average. Its competing phases and elements may have used any of our builds. Put on one zero, their energies agreed within 0.13 meV per atom in nine of ten, but about one magnetic run in fifty ended in another state."}, "notes": ["A learned potential took the relaxation's first steps, and DFT finished it. No distortion of lower symmetry was looked for, except any that an order of spins or orbitals brings, so the crystal may be unstable against one.", "The hull is built from a list of measured and predicted phases of these elements, in the same method. Most of those were relaxed by a learned potential and then loosely by DFT, which in a few left the potential's cell as it was.", "In our tests the cohesive energies of 22 transition metals missed by 0.4 eV per atom on average, and a compound carries its elements' errors in proportion.", "Our list of phases has no other structure of this formula, so none was compared.", "The gap of an oxide of Zn, Cd, In or tetravalent Sn in r²SCAN is often half the real one."], "values": {"formation_energy_eV_per_atom": -2.163, "energy_above_hull_meV_per_atom": 0, "cohesive_energy_eV_per_atom": 4.67, "band_gap_eV": 2.22, "gap_is_direct": false, "least_direct_gap_eV": 2.31, "density_g_per_cm3": 6.18, "volume_Å3_per_atom": 14.11, "magnetic_order": "none", "dimensions_of_bonding": 3, "is_polar": false, "nearest_neighbours_Å": {"Pd–O": 2.03, "Cd–O": 2.34, "Sr–O": 2.54}, "neighbours": {"Sr": "8 O (2 at 2.54, 4 at 2.62 and 2 at 2.72 Å)", "Cd": "6 O at 2.34 Å [distorted CdO₆ trigonal prism]", "Pd": "6 O at 2.03 Å [PdO₆ octahedron]", "O": "1 Pd at 2.03 Å, 1 Cd at 2.34 Å and 4 Sr (1 at 2.54, 2 at 2.62 and 1 at 2.72 Å)"}, "shortest_distances_of_other_pairs_Å": {"Cd–Pd": 2.89, "Sr–Pd": 3.22, "Sr–Cd": 3.52, "Sr–Sr": 3.63}, "lowest_mixture_of_other_formulas": [{"formula": "Sr4PdO6", "space_group": "R-3c", "share_of_atoms": 0.556, "formation_energy_eV_per_atom": -2.442, "structure_is_from": "the Materials Project"}, {"formula": "Sr7Pd4O15", "space_group": "Pc", "share_of_atoms": 0.263, "formation_energy_eV_per_atom": -1.985, "structure_is_by_analogy": true}, {"formula": "CdO", "space_group": "Fm-3m", "share_of_atoms": 0.182, "formation_energy_eV_per_atom": -1.257, "structure_is_from": "the Materials Project"}], "energy_above_that_mixture_meV_per_atom": -57}, "structure": {"cell": {"a": 9.637, "c": 11.576}, "sites": [["Sr", "18e", 0.3649, 0, 0.25], ["Cd", "6a", 0, 0, 0.25], ["Pd", "6b", 0, 0, 0], ["O", "36f", 0.0227, 0.1788, 0.395]], "relaxed_in": "r²SCAN", "before_relaxation": {"source": "a guess, made by putting other elements into another crystal's structure, and relaxing or resizing it with learned potentials", "space_group": "R-3c", "cell": {"a": 9.64, "c": 11.571}, "sites": [["Sr", "18e", 0.3643, 0, 0.25], ["Cd", "6a", 0, 0, 0.25], ["Pd", "6b", 0, 0, 0], ["O", "36f", 0.0221, 0.1783, 0.3952]]}}, "notes_on_the_results": {"notes": ["Through its 8 O, Sr shares faces with 4 Sr and 2 Pd, edges with 4 Sr and 3 Cd, and corners with 4 Sr, 2 Cd and 2 Pd. Through its 6 O, Cd shares faces with 2 Pd, edges with 9 Sr, and corners with 6 Sr. Through its 6 O, Pd shares faces with 6 Sr and 2 Cd, and corners with 6 Sr.", "The formation energy is relative to fcc Sr (ferromagnetic in r²SCAN, unlike the real metal; the moments lower that metal by about 8 meV per Sr atom), hcp Cd, fcc Pd (ferromagnetic in r²SCAN, unlike the real metal; the moments lower that metal by about 10 meV per Pd atom) and O₂ molecules.", "The relaxed crystal is itself among the listed phases, one built by analogy with a form of Sr₃CdPtO₆.", "No moments survive from a start with parallel spins.", "The band gap is indirect, from the zone-boundary point k = (0.5, 0.5, 0) to Γ. The least direct gap lies at the zone-boundary point k = (0.5, 0.5, 0). Here k is in the reciprocal axes of the conventional cell."]}, "run_times": {"relaxation_and_ground_state": ["The learned potential PET-MAD, first guess at the structure, which DFT may not use (22 atoms): 10 s on 4 vCPUs (AMD EPYC).", "r²SCAN single point, 2 runs (22 atoms): 25 s (32 k-points, spin-polarised) and 27 s (128 k-points) on 4 vCPUs (Intel Xeon).", "r²SCAN relaxation (22 atoms, 32 k-points, 4 steps): 22 s on 4 vCPUs (Intel Xeon).", "r²SCAN single point with band energies (22 atoms, 32 k-points, bands at 42 k-points): 20 s on 16 vCPUs (Intel Xeon).", "r²SCAN single point with band energies (22 atoms, 32 k-points, bands at 22 k-points): 20 s on 4 vCPUs (Intel Xeon).", "Together these used 12 vCPU-minutes."]}}